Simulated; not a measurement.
{"material": "amorphous SiO₂/largely crystalline HfO₂ with an oxide layer of 75% Sn and 25% Lu", "family": "dipole layers between amorphous silica and largely crystalline hafnia", "design": {"dopant": "Lu", "codopant": "Sn", "share": 75}, "added_cations_1e14_per_cm2": {"Lu": 1.81, "Sn": 5.44}, "method": "Learned potentials made this structure. NEP89 quenched the two films, and PET-MAD relaxed them, and then, with every mass set to 25 u, melted the middle of the stack at 5000 K, held it at 3200 K for 4.5 ps, cooled it to 1400 K in 9 ps and then to 100 K, and relaxed it. r²SCAN at 500 eV (PAW, Γ point, dipole correction) then relaxed it for up to 12 steps, towards 0.12 eV/Å. Atoms tagged 0 stayed where the potentials put them, and those tagged 2 moved as one body. The undoped stacks' and crystalline oxides' values were calculated beforehand in the DFT code, with the same PAW files. A threshold shift is the vacuum step of a blank, which is the same stack with a layer of HfO₂, less this stack's.", "check_against_measurements": "This method missed its check: for six elements, differences between mean shifts were 0.32 V off, where 0.25 was allowed and predicting no change gives 0.44. That supports a large change's direction, and not its size. The other quantities are unchecked. No measured shift was compared for Lu. No measured shift was compared for Sn.", "limits": "There is no silicon channel, gate metal or fixed charge, and the layer was put at the interface by hand. The potentials have no explicit long-range electrostatics. PET-MAD's energies favour large dipoles more than r²SCAN's do, so it probably exaggerates differences between layers. The slab's free faces can set its gap. The melt's height is fixed by an assumed volume for each oxide, which the added thickness mostly repeats.", "note": "This is one small glass. Its step scatters from glass to glass by 0.6 to 1.2 V, depending on the layer, so only the mean of many is a prediction. A state's shares are as the DFT code divides it among the atoms, and another division would give other shares.", "zero_of_the_shifts": "The blank only adds HfO₂ to HfO₂, which should shift nothing, yet its vacuum step lies 0.26 ± 0.05 V from that of the stack with no layer, for an unknown cause. So the zero of these shifts is unsure by about that much, and those from the blank were mostly more negative than the measured ones. This layer's mean shift is negative from the blank and positive from the stack with no layer, so the calculation doesn't show which way it moves a threshold.", "threshold_shift_of_all_cells_V": {"mean": -0.09, "standard_error": 0.071, "cells": 122, "mean_from_the_stack_with_no_layer": 0.162}, "r2SCAN": {"vacuum_step_hafnia_less_silica_eV": -0.796, "slab_gap_eV": 1.546, "highest_filled_state_shares": {"O": 0.95, "Si": 0.0, "Hf": 0.05, "Lu": 0.0, "Sn": 0.0}, "lowest_empty_state_shares": {"O": 0.53, "Si": 0.04, "Hf": 0.01, "Lu": 0.01, "Sn": 0.42}, "threshold_shift_V": -0.154, "largest_force_left_eV_per_angstrom": 0.221, "dopants": {"Lu": {"effective_coordination_number": 4.92, "oxygen_bond_angstrom": 2.148, "share_of_its_oxygens_on_Si": 0.8, "share_of_its_oxygens_on_Hf": 0.3}, "Sn": {"effective_coordination_number": 4.73, "oxygen_bond_angstrom": 2.035, "share_of_its_oxygens_on_Si": 0.46, "share_of_its_oxygens_on_Hf": 0.54}}, "Si_O_Si_bridges": 39, "oxygens_on_one_Si": 18, "O_O_bonds": 0}, "structure_from_the_learned_potentials": {"cell_angstrom": [10.5, 10.5, 29.0], "elements": "O O O O Si O O Si O O O Si O O Si O O Si O O O O O O O O O O Si O Si O Si O O Si O Si O O O O Si O Si O O Si O O Si Si Si O O Si O O O O O Si Si O Si Si O Si Si Si O O O O O O O O O O Hf Hf Hf Hf Hf O Hf O O Hf Hf O O O O O O O O Hf O O O Hf Hf O Hf O O Hf Hf O Hf O O Hf O O O O O O Hf O O Hf Hf Hf O O Hf Hf Hf O Hf O O O O O O O O O O O O O Lu O O Lu Sn O Sn Sn Sn O O O Sn O O Sn O O O", "tags": "01000010101100001000110010110110011101110110101010101000111111100011011021212121222121112212122222112212122111122221211112211211211122221111122111111111111111111111111", "positions_angstrom": [[1.927, 1.31, 7.592], [9.385, 0.45, 12.007], [3.949, 4.829, 5.82], [0.362, 1.265, 5.471], [1.901, 1.433, 5.959], [4.692, 8.739, 5.336], [9.722, 4.578, 16.119], [2.369, 4.428, 5.95], [3.306, 3.609, 11.747], [0.579, 6.617, 7.394], [1.309, 9.398, 11.968], [5.734, 3.48, 14.62], [9.398, 4.539, 7.172], [5.057, 4.369, 8.021], [8.849, 8.543, 6.016], [2.846, 0.21, 5.444], [2.103, 8.23, 9.75], [0.757, 1.27, 8.708], [10.086, 7.746, 5.295], [2.122, 8.178, 5.815], [1.719, 8.887, 16.066], [9.024, 2.556, 10.587], [7.41, 8.107, 5.383], [7.438, 3.297, 8.397], [5.591, 3.101, 13.048], [5.612, 6.641, 6.63], [4.562, 7.65, 9.297], [3.912, 7.661, 11.742], [5.364, 5.053, 6.59], [0.654, 4.021, 11.645], [4.934, 3.8, 11.75], [6.166, 9.104, 7.454], [8.04, 3.655, 6.92], [1.268, 0.807, 14.161], [10.301, 4.888, 9.448], [8.719, 8.81, 9.18], [9.86, 1.13, 7.904], [4.482, 1.637, 16.6], [4.358, 0.334, 12.201], [0.898, 2.601, 9.547], [2.357, 2.89, 5.397], [8.527, 10.442, 9.567], [0.338, 8.287, 15.539], [6.804, 4.389, 6.109], [2.125, 4.748, 11.713], [1.598, 4.3, 7.406], [6.366, 9.029, 12.308], [5.981, 8.136, 6.147], [6.898, 0.968, 11.345], [1.528, 5.65, 5.196], [5.717, 10.345, 11.468], [9.491, 1.085, 6.316], [6.234, 4.114, 9.165], [8.904, 10.156, 5.865], [3.611, 9.394, 7.642], [0.962, 7.053, 5.877], [4.921, 7.895, 14.557], [10.068, 8.421, 10.017], [7.457, 8.134, 9.808], [1.011, 0.053, 9.673], [6.806, 5.47, 9.724], [8.438, 0.999, 10.814], [3.236, 7.275, 10.322], [8.875, 8.168, 7.59], [4.966, 9.235, 8.533], [0.256, 5.11, 7.91], [7.159, 2.924, 15.146], [10.344, 3.511, 10.341], [3.306, 9.262, 6.043], [0.955, 9.14, 10.419], [5.285, 10.075, 9.861], [8.444, 2.309, 6.096], [2.645, 6.585, 23.742], [2.508, 0.224, 20.102], [2.641, 1.336, 23.745], [4.468, 2.487, 17.967], [6.143, 9.025, 23.801], [3.06, 0.788, 16.484], [4.39, 1.375, 21.791], [4.356, 10.303, 18.469], [9.644, 5.214, 22.271], [4.393, 2.628, 23.375], [0.894, 7.877, 23.372], [9.824, 9.39, 18.572], [7.892, 7.878, 23.372], [9.676, 5.284, 20.031], [0.933, 6.501, 19.634], [9.601, 2.67, 19.843], [7.892, 1.378, 21.79], [0.893, 2.627, 23.373], [1.004, 1.686, 19.648], [2.644, 9.026, 23.804], [2.109, 5.58, 13.076], [0.895, 4.099, 21.984], [0.889, 1.377, 21.789], [2.643, 3.777, 23.802], [9.642, 6.582, 23.743], [7.89, 6.628, 21.788], [4.191, 8.163, 17.488], [2.627, 9.458, 17.807], [6.141, 6.584, 23.743], [9.643, 3.773, 23.796], [6.256, 0.209, 20.065], [2.645, 10.464, 22.276], [1.21, 1.676, 16.128], [6.143, 1.335, 23.745], [6.143, 5.214, 22.272], [0.85, 0.258, 17.955], [4.71, 5.284, 17.827], [7.771, 6.525, 19.674], [4.358, 1.32, 19.737], [7.893, 9.351, 21.985], [6.143, 10.464, 22.275], [9.644, 9.022, 23.796], [6.144, 3.776, 23.799], [7.718, 1.66, 19.67], [4.391, 6.625, 21.786], [5.459, 5.073, 14.916], [3.032, 6.174, 15.644], [5.816, 0.63, 16.556], [6.147, 5.345, 20.172], [4.393, 4.099, 21.985], [4.393, 7.876, 23.373], [2.596, 5.762, 10.443], [1.368, 8.303, 18.858], [7.893, 2.628, 23.373], [6.071, 9.335, 17.993], [4.833, 6.609, 16.393], [4.393, 9.349, 21.986], [2.829, 2.77, 19.844], [9.602, 4.031, 18.233], [4.438, 4.328, 19.454], [9.645, 10.464, 22.273], [0.897, 9.35, 21.986], [2.643, 5.214, 22.272], [7.892, 4.1, 21.984], [0.68, 2.774, 17.837], [9.504, 7.753, 19.603], [10.24, 8.924, 14.213], [7.795, 10.36, 14.671], [0.801, 5.494, 17.912], [9.643, 1.332, 23.745], [0.892, 6.625, 21.788], [5.955, 2.748, 19.93], [9.658, 8.263, 16.729], [8.052, 2.627, 17.832], [0.267, 6.693, 15.181], [8.155, 5.719, 17.823], [6.12, 7.054, 10.83], [4.554, 2.594, 15.326], [2.676, 5.466, 20.111], [3.996, 6.31, 13.478], [8.748, 6.367, 15.998], [5.239, 5.386, 11.991], [7.738, 1.362, 16.23], [2.764, 9.991, 13.239], [9.797, 0.27, 13.861], [9.695, 1.334, 15.613], [5.544, 3.244, 10.359], [7.917, 6.992, 14.327], [1.318, 5.17, 15.936], [8.009, 10.454, 17.936], [9.693, 0.151, 20.122], [6.761, 8.631, 14.384], [6.636, 8.042, 16.468], [6.713, 8.074, 19.286], [1.788, 3.37, 15.43]]}, "structure_after_r2SCAN": {"cell_angstrom": [10.5, 10.5, 29.0], "elements": "O O O O Si O O Si O O O Si O O Si O O Si O O O O O O O O O O Si O Si O Si O O Si O Si O O O O Si O Si O O Si O O Si Si Si O O Si O O O O O Si Si O Si Si O Si Si Si O O O O O O O O O O Hf Hf Hf Hf Hf O Hf O O Hf Hf O O O O O O O O Hf O O O Hf Hf O Hf O O Hf Hf O Hf O O Hf O O O O O O Hf O O Hf Hf Hf O O Hf Hf Hf O Hf O O O O O O O O O O O O O Lu O O Lu Sn O Sn Sn Sn O O O Sn O O Sn O O O", "tags": "01000010101100001000110010110110011101110110101010101000111111100011011021212121222121112212122222112212122111122221211112211211211122221111122111111111111111111111111", "positions_angstrom": [[1.927, 1.31, 7.592], [9.508, 0.518, 11.867], [3.949, 4.829, 5.82], [0.362, 1.265, 5.471], [1.901, 1.433, 5.959], [4.692, 8.739, 5.336], [10.024, 4.429, 15.786], [2.369, 4.428, 5.95], [3.281, 3.533, 11.702], [0.579, 6.617, 7.394], [1.162, 9.363, 11.83], [5.978, 3.549, 14.467], [9.398, 4.539, 7.172], [5.057, 4.369, 8.021], [8.849, 8.543, 6.016], [2.846, 0.21, 5.444], [2.007, 8.128, 9.692], [0.757, 1.27, 8.708], [10.086, 7.746, 5.295], [2.122, 8.178, 5.815], [1.97, 8.866, 15.887], [8.979, 2.61, 10.55], [7.41, 8.107, 5.383], [7.438, 3.297, 8.397], [5.702, 3.218, 12.893], [5.612, 6.641, 6.63], [4.523, 7.675, 9.546], [3.502, 7.947, 11.99], [5.364, 5.053, 6.59], [0.619, 4.016, 11.705], [4.889, 3.832, 11.663], [6.166, 9.104, 7.454], [8.04, 3.655, 6.92], [1.647, 0.511, 13.883], [10.356, 4.866, 9.459], [8.635, 8.854, 9.112], [9.86, 1.13, 7.904], [4.766, 1.633, 16.422], [4.447, 0.26, 12.253], [0.903, 2.527, 9.657], [2.357, 2.89, 5.397], [8.48, 10.472, 9.522], [0.596, 8.209, 15.415], [6.804, 4.389, 6.109], [2.107, 4.664, 11.862], [1.598, 4.3, 7.406], [6.415, 8.959, 12.191], [5.981, 8.136, 6.147], [6.924, 0.958, 11.354], [1.528, 5.65, 5.196], [5.794, 10.294, 11.418], [9.491, 1.085, 6.316], [6.241, 4.104, 9.137], [8.904, 10.156, 5.865], [3.611, 9.394, 7.642], [0.962, 7.053, 5.877], [5.051, 7.969, 14.433], [9.921, 8.374, 10.002], [7.307, 8.22, 9.64], [0.99, -0.046, 9.543], [6.892, 5.425, 9.714], [8.445, 1.038, 10.769], [3.14, 7.33, 10.472], [8.875, 8.168, 7.59], [4.966, 9.235, 8.533], [0.256, 5.11, 7.91], [7.431, 2.962, 14.877], [10.347, 3.507, 10.37], [3.306, 9.262, 6.043], [0.836, 9.062, 10.279], [5.249, 10.123, 9.843], [8.444, 2.309, 6.096], [2.977, 6.345, 23.479], [2.822, -0.032, 19.743], [2.972, 1.096, 23.482], [4.684, 2.504, 17.782], [6.474, 8.786, 23.538], [3.37, 0.749, 16.259], [4.722, 1.136, 21.528], [4.707, 10.341, 18.133], [9.975, 4.974, 22.008], [4.725, 2.389, 23.112], [1.226, 7.638, 23.109], [10.152, 9.199, 18.377], [8.223, 7.638, 23.109], [10.02, 5.093, 19.75], [1.247, 6.33, 19.364], [9.943, 2.508, 19.576], [8.224, 1.138, 21.527], [1.225, 2.388, 23.11], [1.325, 1.535, 19.432], [2.975, 8.786, 23.541], [2.178, 5.33, 13.324], [1.226, 3.86, 21.721], [1.221, 1.137, 21.526], [2.975, 3.537, 23.539], [9.973, 6.342, 23.48], [8.222, 6.388, 21.525], [4.405, 8.056, 17.518], [2.923, 9.432, 17.725], [6.473, 6.345, 23.479], [9.975, 3.534, 23.533], [6.594, -0.025, 19.79], [2.977, 10.224, 22.013], [1.503, 1.541, 15.953], [6.474, 1.096, 23.482], [6.474, 4.974, 22.008], [1.1, 0.154, 17.73], [5.169, 5.214, 17.625], [8.1, 6.352, 19.428], [4.698, 1.244, 19.508], [8.224, 9.111, 21.722], [6.475, 10.225, 22.012], [9.975, 8.782, 23.533], [6.475, 3.536, 23.536], [8.118, 1.458, 19.414], [4.722, 6.386, 21.522], [5.709, 5.151, 14.716], [3.293, 6.114, 15.608], [6.136, 0.679, 16.332], [6.502, 5.129, 19.914], [4.724, 3.859, 21.722], [4.724, 7.636, 23.11], [2.54, 5.836, 10.737], [1.612, 8.17, 18.617], [8.225, 2.389, 23.11], [6.434, 9.344, 17.912], [5.098, 6.644, 16.362], [4.725, 9.109, 21.723], [3.097, 2.549, 19.705], [9.958, 3.906, 17.971], [4.775, 4.238, 19.209], [9.976, 10.224, 22.01], [1.228, 9.11, 21.723], [2.975, 4.974, 22.009], [8.224, 3.861, 21.72], [1.049, 2.653, 17.598], [9.822, 7.564, 19.397], [10.462, 8.791, 14.067], [8.036, 10.306, 14.438], [1.089, 5.361, 17.609], [9.975, 1.092, 23.482], [1.224, 6.385, 21.525], [6.336, 2.517, 19.653], [9.876, 8.161, 16.541], [8.415, 2.522, 17.56], [0.539, 6.63, 15.013], [8.499, 5.586, 17.55], [6.29, 6.994, 10.832], [4.83, 2.671, 15.206], [3.004, 5.277, 19.803], [4.079, 6.31, 13.556], [9.051, 6.216, 15.722], [5.045, 5.466, 11.824], [8.023, 1.373, 15.948], [2.811, 9.832, 12.761], [10.035, 0.101, 13.65], [10.009, 1.267, 15.29], [5.505, 3.246, 10.296], [8.116, 6.959, 14.137], [1.589, 5.021, 15.587], [8.319, 10.381, 17.707], [9.946, -0.022, 19.881], [6.952, 8.592, 14.31], [6.838, 8.061, 16.295], [7.025, 7.869, 18.999], [2.05, 3.188, 15.161]]}, "run_times": ["melt and quench of 2 cells with the learned potential PET-MAD, 64 runs (167 atoms): 2,305 to 6,877 s each on 4 vCPUs (AMD EPYC, Intel Xeon).", "r²SCAN relaxation, 128 runs (167 atoms): 154 to 1,148 s each on 16 vCPUs (AMD EPYC, Intel Xeon).", "HSE06 single point, 4 runs (167 atoms): 559 to 958 s each on 16 vCPUs (AMD EPYC, Intel Xeon)."]}